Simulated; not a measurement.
{"formula": "YOF", "space_group": "P4/nmm", "property": "point defect", "of": {"defect": "S on F's site"}, "method": {"name": "r²SCAN supercell at one k-point, searched from several starting structures in PBEsol, relaxed in VASP, given its energies by single points in our DFT code, corrected for its size, and set against HSE06's band edges", "program": "VASP 6.6.1 for the supercells' structures, with our DFT code for their energies, our DFT code for the band edges and the permittivity, and pydefect 0.10.1 for the correction", "known_error": "Twenty-four acceptors' levels were 0.26 eV from measured ones on average, and mostly too deep; formation energies were 0.5 eV off for Schottky and Frenkel pairs, nearly all in halides, and a like calculation of neutral oxygen vacancies was 0.8 eV off. All those tests but the oxygen vacancies' had VASP's energies for the supercells, and not our DFT code's. The cells weren't relaxed again in our DFT code, which would usually change the energies only slightly. A capture's relaxation and emission peak are more sensitive to that."}, "notes": ["Charges from +3 to −1 were calculated, in a supercell of 60 atoms whose images lie 10.2 Å apart. There, at one mean-value k-point, away from Γ, VASP relaxed 15 defect structures with PBEsol, and then, with r²SCAN, the best at each charge that the defect held. A relaxation stops, often at its first step in the second functional, once it is predicted to gain under 4 meV more in the first or 8 meV in the second, and that gain is counted. One that runs out of steps may have up to 50 meV left. The size correction (after Kumagai and Oba) uses a static permittivity of 9.2 to 15.8 by axis.", "The remaining notes are on the crystal's structure and ground state.", "A real form can lie above another if it is made at high pressure or temperature. DFT can also misrank two forms, as r²SCAN puts rutile above anatase, and hcp Co above bcc.", "The gap in r²SCAN is typically 20 to 30% too narrow, by our tests."], "structure": {"origin_choice": 2, "cell": {"a": 3.833, "c": 5.45}, "sites": [["Y", "2c", 0.25, 0.25, 0.2113], ["O", "2a", 0.75, 0.25, 0], ["F", "2b", 0.75, 0.25, 0.5]], "relaxed_in": "r²SCAN", "starting_structure": "a calculated one from the Materials Project"}, "values": {"host_band_gap_eV": 6.64, "stable_charges": null, "transition_levels": [{"charges": "+3/+2", "above_valence_band_eV": null, "below_conduction_band_eV": null}, {"charges": "+2/+1", "above_valence_band_eV": null, "below_conduction_band_eV": null}, {"charges": "+1/-1", "above_valence_band_eV": 2.03, "below_conduction_band_eV": 4.61}], "formation_energy_with_fermi_level_at_valence_band_top_eV": {"+3": null, "+2": -0.22, "+1": null, "0": 2.98, "-1": 4.69}, "formation_energy_with_fermi_level_in_mid_gap_eV": 1.37, "growth_for_these_energies": {"favours_the_defect": "most", "chemical_potentials_from_elements_at_0_K_eV": {"S": -0.26, "F": -3.92}, "in_equilibrium_with": ["solid Y₃O₂F₅ (structure by analogy)", "solid Y₂O₂S from the Materials Project", "solid Y₂O₂(SO₄) (structure by analogy)"]}, "unpaired_electrons": {"+3": null, "+2": 1, "+1": null, "-1": 0}, "capture_of_a_carrier": {"charge_before": 0, "captures": "electron", "zero_phonon_line_eV": 4.92, "relaxation_energy_eV": 1.24, "mean_phonon_energy_meV": 51, "huang_rhys_factor": 24.3, "classical_barrier_to_nonradiative_capture_eV": 2.74, "emission_peak_if_radiative_eV": 3.68, "emission_width_at_300_K_eV": 0.68}}, "ground_state": {"method": "r²SCAN", "program": "our DFT code", "energy_above_hull_meV_per_atom": 17, "magnetic_order": "none"}, "notes_on_the_results": {"notes": ["Aligned by the mean electrostatic potential, HSE06's valence-band top lies 0.73 eV below r²SCAN's, and its conduction-band bottom 0.34 eV above r²SCAN's, whose gap is 5.57 eV with the supercell's settings. Unless it is said below, a deep level stays put while those edges move, so its depth changes by that edge's shift.", "The formation energies and levels are from single points in our DFT code with r²SCAN, at the same k-point, on the structures that VASP relaxed: the perfect cell's and the defect's at charges of +3, +2, +1, 0 and −1. The elements' energies are our DFT code's too, as the chemical potentials are. The structures, the spins, the orbitals that decide which states count and the relaxation that follows a capture are VASP's. So are r²SCAN's own gap and band edges above, and the energy by which the perfect crystal traps a carrier, which therefore compares only roughly with the energies here.", "The level (+1/−1) takes more than one electron at once (negative U), and there the charge 0 lies 0.32 eV higher.", "At a charge of −1, it has 4 Y at 2.59 Å, 2 O at 2.89 Å and 4 F at 3.03 Å, where F had 4 Y at 2.48 Å, 4 F at 2.71 Å and 2 O at 2.73 Å. At a charge of +1, it has 2 O at 1.69 to 2.80 Å and 2 Y at 2.68 Å, where F had 4 Y at 2.48 Å, 4 F at 2.71 Å and 2 O at 2.73 Å, and one O atom has moved 1.0 Å towards the defect's site. At a charge of +2, with one unpaired electron and 67% of the atoms' spin on one S and one O, it has 2 O at 1.60 to 2.69 Å and 2 F at 2.87 Å, where F had 4 Y at 2.48 Å, 4 F at 2.71 Å and 2 O at 2.73 Å, and one O atom has moved 1.1 Å towards the defect's site. At a charge of +3, with two unpaired electrons and 75% of the atoms' spin on one S and two O, it has 2 O at 1.57 to 2.16 Å, 2 Y at 2.66 Å and 4 F at 2.79 to 2.87 Å, where F had 4 Y at 2.48 Å, 4 F at 2.71 Å and 2 O at 2.73 Å, and one O atom has moved 1.4 Å towards the defect's site.", "At a charge of 0 the defect can capture an electron from the conduction-band bottom, which frees 4.92 eV. The atoms then move, by 2.9 amu^½ Å in mass-weighted distance, and give 1.24 eV to phonons, so the emission peaks at 3.68 eV. Of that relaxation, 0.42 eV is the correction for the cell's size, mostly for the ions' polarisation beyond it. The motion and its forces are only those within the cell. By the forces that set off that motion, the phonons' mean energy is 51 meV, and so the Huang–Rhys factor is 24. That makes the band 0.59 eV wide at half its height in the cold, and 0.68 eV at 300 K. The two states' parabolas cross 2.7 eV up, which is the classical barrier to capture without light. Any error in HSE06's gap passes into these energies. This capture is at the level (0/−1), 1.71 eV above the valence-band top and 4.92 eV below the conduction-band bottom. That isn't among the levels above, since the state at a charge of 0 misses being stable by 0.32 eV where it comes nearest. In that state, with one unpaired electron and 68% of the atoms' spin on one S and one O, it has 4 Y at 2.65 Å, 2 O at 2.67 Å and 4 F at 3.00 Å, where F had 4 Y at 2.48 Å, 4 F at 2.71 Å and 2 O at 2.73 Å. Stiff modes rule the phonons' mean energy, so the Huang–Rhys factor is a lower bound. The electron is taken from its band's edge, though by this method it first traps itself in this crystal, by perhaps 0.66 eV, which would lower the zero-phonon line by as much. In our tests in GaN, this method's emission peaks were 0.15 to 0.9 eV too low.", "F₂ and O₂ are taken as no richer than at 1000 K and 1 bar, and all else is at 0 K. With the Fermi level near enough to the valence-band top, or less than 1.95 eV below the conduction-band bottom, its energy is below zero, so it would form until it had pushed the Fermi level back.", "The size correction reaches 1.8 eV, so the energy at a charge of +3 is less sure. By this method, the last hole at a charge of +3 and +2 is bound hardly more deeply, if at all, than one that traps itself in the perfect crystal, which gains 0.90 eV with its self-interaction avoided. So it may belong or pass to the host, and those charges may not be stable. Each charge's spin was chosen in PBEsol, at a k-point that splits degenerate levels, so a higher one may be the true one. Only the nearest neighbours are listed, so longer bonds may be left out. HSE06 often makes so wide a gap too narrow, by a few tenths of an eV or, in the widest, by over 2 eV, so levels may lie further from one edge or both than is given, and one just inside the true gap may be missed. The edges' error also passes into the formation energies of charged states, and of those with a shallow or localised carrier.", "With two or more holes, this defect may have a lower structure than the search found, since the atoms around it can then bond or move in more ways than were tried. So the values that this is likeliest to change aren't given, and the others are for the structures that were found.", "The remaining notes are on the crystal's structure and ground state.", "The crystal lies 17 meV per atom above another structure of this formula, a measured one (COD 2106385) in space group R-3m."]}, "run_times": {"this_property": ["Our DFT code, r²SCAN single point, 7 runs: from 4 s (6 atoms, 108 k-points) to 34 s (60 atoms, 1 k-point) on 4 vCPUs, summing to 2.2 min.", "Our DFT code, HSE06 single point with band energies (6 atoms, 64 k-points, bands at 4 k-points): 15 s on 16 vCPUs (AMD EPYC).", "Our DFT code, r²SCAN single point with band energies (6 atoms, 216 k-points, bands at 4 k-points): 5 s on 4 vCPUs (AMD EPYC).", "Our DFT code, r²SCAN DFPT Γ-point phonons, permittivity and Born charges with their ground state (6 atoms, 108 k-points, 108-point k-mesh for the density and further k-points of its own for the field's response): 17 s on 4 vCPUs (AMD EPYC).", "pydefect, finite-size charge corrections, 18 runs: 2 to 3 s each on 4 vCPUs, summing to 37 s.", "Its runs, timed or not, include those on the perfect crystal, and any on an element, but not those behind its hull of competing phases."]}}